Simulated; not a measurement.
{"formula": "CsPbBr3", "space_group": "Pnma", "property": "the gap in a hybrid whose exact exchange follows the crystal's screening at every distance", "method": {"name": "a range-separated dielectric-dependent hybrid, starting from the crystal as relaxed in r²SCAN+rVV10", "program": "dft", "run_in": "DD-RSH-CAM with spin–orbit coupling", "in_general": "DD-RSH-CAM (Chen et al., 2018, Phys. Rev. Materials 2, 073803) has full exact exchange at short range, and at long range a share 1/ε∞, by r²SCAN. Elements beyond Ni bring spin–orbit coupling, except beside some lanthanides. Zero-point motion is omitted. On 37 semiconductors without O or Cu, at measured cells, its mean error was 0.16 eV, and plain HSE06's 0.22. Many oxides' gaps are 0.5 to 1 eV too wide. The DFT code gives the permittivity, the screening and the levels. Our own scripts fit the range, and find the band edges, taking levels between the k-mesh's points from a like hybrid of shorter range."}, "structure": {"cell": {"a": 8.434, "b": 11.736, "c": 7.909}, "sites": [["Cs", "4c", 0.0727, 0.25, 0.4746], ["Pb", "4a", 0, 0, 0], ["Br", "4c", 0.4958, 0.25, 0.57], ["Br", "8d", 0.196, 0.5362, 0.6891]], "relaxed_in": "r²SCAN+rVV10", "starting_structure": "a measured one from the Crystallography Open Database"}, "values": {"band_gap_by_DD-RSH-CAM_in_eV": 2.32, "excess_of_the_least_direct_gap_over_the_band_gap_by_DD-RSH-CAM_in_eV": 0, "electronic_permittivity_by_r²SCAN": 4.09, "inverse_range_of_the_screening_in_Å⁻¹": 1.1}, "notes_on_the_results": {"notes": ["The DFT code calculated the crystal as relaxed in r²SCAN+rVV10, with no atom moved, and made its orbitals self-consistent in the dielectric-dependent hybrid DD-RSH-CAM. Here its share of exact exchange falls from 100% at short range to 24.5% at long range, and the rest is PBE's. The share is half way down when two electrons are 0.43 Å apart.", "The share at long range is the inverse of the electronic permittivity, which by perturbation theory in r²SCAN is 4.09, the mean of the principal values 3.95, 4.11 and 4.21.", "The inverse range, μ = 1.10 Å⁻¹, is fitted to the screening, as calculated at 1802 wavevectors in the random-phase approximation on r²SCAN's bands.", "Band gap in DD-RSH-CAM, with spin–orbit coupling: 2.32 eV, direct, at Γ. Without the coupling the band gap is 3.41 eV. The change that the coupling makes was found on a coarser k-mesh."]}, "run_times": {"this_calculation": ["r²SCAN DFPT permittivity and Born charges with their ground state (20 atoms, 24 k-points, 480-point k-mesh for the field's response in a reduced basis): 5.6 min on 16 vCPUs (AMD EPYC).", "RPA@r²SCAN dielectric matrix at one q-point with its ground state (20 atoms, 1 k-point, 3,266 empty bands, 100 eV screening cutoff): 2.0 min on 16 vCPUs (AMD EPYC).", "DD-RSH-CAM single point, 2 runs (20 atoms): 44 s (8 k-points) and 83 s (18 k-points) on 32 vCPUs (AMD EPYC).", "DD-RSH-CAM's screened stand-in single point with band energies, 2 runs (20 atoms): 94 s (8 k-points, bands at 1 k-point) and 2.3 min (18 k-points, bands at 3 k-points) on 32 vCPUs (AMD EPYC).", "r²SCAN+SOC single point with band energies (20 atoms, 8 k-points, with a search for the band edges over many further k-points): 14 min on 16 vCPUs (AMD EPYC).", "DD-RSH-CAM+SOC single point (20 atoms, 8 k-points): 7.5 min on 32 vCPUs (AMD EPYC).", "Together these used 13 vCPU-hours."]}}